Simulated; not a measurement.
{"formula": "KY3F10", "space_group": "Fm-3m", "property": "point defect", "of": {"defect": "Cr on Y's site"}, "method": {"name": "r²SCAN supercell at one k-point, searched from several starting structures in PBEsol, corrected for its size, and set against HSE06's band edges", "program": "VASP 6.6.1, with our DFT code for the band edges and the permittivity, and pydefect 0.10.1 for the correction", "known_error": "Twenty-nine levels of Ti to Cu, nearly all in tetrahedral semiconductors, were 0.2 eV from measured ones on average, but both in gaps of over 3.5 eV were 0.8 too high; formation energies were 0.5 eV off for Schottky and Frenkel pairs, nearly all in halides, and a like calculation of neutral oxygen vacancies was 0.8 eV off."}, "notes": ["Only the nearest neighbours are listed, so longer bonds may be left out.", "The remaining notes are on the crystal's structure and ground state.", "The gap of a halide in r²SCAN is typically 25 to 35% too narrow, by our tests."], "caution": "Some of these results are doubtful; see the notes after them.", "structure": {"cell": {"a": 11.54}, "sites": [["K", "8c", 0.25, 0.25, 0.25], ["Y", "24e", 0.2599, 0, 0], ["F", "32f", 0.3879, 0.3879, 0.3879], ["F", "48h", 0, 0.1659, 0.1659]], "relaxed_in": "r²SCAN", "starting_structure": "a measured one from the Crystallography Open Database"}, "values": {"stable_charges": null, "transition_levels": null, "formation_energy_with_fermi_level_at_valence_band_top_eV": null, "formation_energy_with_fermi_level_in_mid_gap_eV": null}, "ground_state": {"method": "r²SCAN", "program": "our DFT code", "energy_above_hull_meV_per_atom": 0, "magnetic_order": "none"}, "notes_on_the_results": {"notes": ["Charges from +3 to −3 were calculated, in a supercell of 112 atoms whose images lie 11.5 Å apart. There, at one mean-value k-point, away from Γ, VASP relaxed 51 defect structures with PBEsol, and then, with r²SCAN, the best at each charge that the defect held. A relaxation stops, often at its first step in the second functional, once it is predicted to gain under 4 meV more in the first or 8 meV in the second, and that gain is counted. One that runs out of steps may have up to 50 meV left. The size correction (after Kumagai and Oba) uses a static permittivity of 9.4.", "The band edges are HSE06's, by our DFT code, 9.2 eV apart. Aligned by the mean electrostatic potential, HSE06's valence-band top lies 1.06 eV below r²SCAN's, and its conduction-band bottom 0.46 eV above r²SCAN's, whose gap is 7.64 eV with the supercell's settings. Unless it is said below, a deep level stays put while those edges move, so its depth changes by that edge's shift.", "The defect's levels aren't settled, since at a charge of −3 a run didn't finish or didn't settle.", "The study goes on without counting those runs of the defect, so none of the numbers below is settled. As the Fermi level rises through the gap, the defect's charge goes from +3 to +2, then +1, then 0, then −1, then −2, then −3. (+3/+2) lies 0.29 eV above the valence-band top and 8.88 eV below the conduction-band bottom. (+2/+1) lies 1.24 eV above the valence-band top and 7.92 eV below the conduction-band bottom. (+1/0) lies 2.98 eV above the valence-band top and 6.18 eV below the conduction-band bottom. (0/−1) lies 5.28 eV above the valence-band top and 3.88 eV below the conduction-band bottom. (−1/−2) lies 8.01 eV above the valence-band top and 1.15 eV below the conduction-band bottom. (−2/−3) lies 8.80 eV above the valence-band top and 0.36 eV below the conduction-band bottom.", "At a charge of +3, it has 8 F at 1.78 to 2.02 Å, where Y had 8 F at 2.20 to 2.35 Å. At a charge of +2, with one unpaired electron and 89% of the atoms' spin on one Cr, it has 8 F at 1.82 to 2.06 Å, where Y had 8 F at 2.20 to 2.35 Å. At a charge of +1, with two unpaired electrons and 97% of the atoms' spin on one Cr, it has 7 F at 1.86 to 2.05 Å, where Y had 8 F at 2.20 to 2.35 Å (of which 1 F is now 2.89 Å away), and lies 0.3 Å off the site. At a charge of 0, with three unpaired electrons and 97% of the atoms' spin on one Cr, it has 6 F at 1.87 to 2.26 Å, where Y had 8 F at 2.20 to 2.35 Å (of which 2 F are now 2.82 to 2.87 Å away), and lies 0.4 Å off the site. At a charge of −1, with four unpaired electrons and 98% of the atoms' spin on one Cr, it has 4 F at 1.95 Å, where Y had 8 F at 2.20 to 2.35 Å (of which 4 F are now 3.10 Å away), and lies 0.8 Å off the site.", "Formation energy, not settled: 1.75 eV with the Fermi level in mid-gap (−2.76 eV at the valence-band top and −3.64 eV at the conduction-band bottom), under the conditions of growth that favour the defect most, with chemical potentials, counted from the elements at 0 K, of 0.00 eV for Cr and −5.41 eV for Y, in equilibrium with solid YF₃ from the Materials Project and solid K₂CrF₅ (structure by analogy). Where the energy is below zero, the defect would form until it had moved the Fermi level.", "At a charge of −1 the defect can capture a hole from the valence-band top, which frees 5.28 eV. Its luminescence isn't settled, since its levels aren't, so these numbers are only for information. The atoms then move, by 8.8 amu^½ Å in mass-weighted distance, and give 2.88 eV to phonons, so the emission peaks at 2.40 eV. Of that relaxation, 0.54 eV is the correction for the cell's size, mostly for the ions' polarisation beyond it. The motion and its forces are only those within the cell. By the forces that set off that motion, the phonons' mean energy is 35 meV, and so the Huang–Rhys factor is 83. That makes the band 0.75 eV wide at half its height in the cold, and 0.97 eV at 300 K. The two states' parabolas cross 0.50 eV up, which is the classical barrier to capture without light. Any error in HSE06's gap passes into these energies.", "At a charge of +3, +1, −1 and −3 at least one starting structure didn't settle, or rearranged the whole cell, and is left out. Where Cr has a partly filled d or f shell, its levels are less sure, since r²SCAN misplaces such a shell. That near the valence-band top, and at so high a charge, (+3/+2) may not lie in the gap at all, given the error of the correction for the cell's size."]}, "run_times": {"this_property": ["Our DFT code, r²SCAN single point (28 atoms, 3×3×3 k-mesh): 7 s on 4 vCPUs (AMD EPYC).", "Our DFT code, HSE06 single point (28 atoms, 16 k-points): 31 s on 16 vCPUs (AMD EPYC).", "Our DFT code, r²SCAN single point with band energies (28 atoms, 4×4×4 k-mesh, bands at 4 k-points): 10 s on 4 vCPUs (AMD EPYC).", "Our DFT code, r²SCAN DFPT Γ-point phonons, permittivity and Born charges with their ground state (28 atoms, 3×3×3 k-mesh, further k-points of its own for the field's response): 38 s on 16 vCPUs (AMD EPYC).", "pydefect, finite-size charge corrections, 38 runs: 2 to 3 s each on 4 vCPUs, summing to 1.7 min.", "Its runs, timed or not, include those on the perfect crystal, and any on an element, but not those behind its hull of competing phases."]}}